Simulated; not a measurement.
{"formula": "La2Ir4AsP3", "space_group": "P-4m2", "property": "Mössbauer parameters", "of": {"nucleus": "193Ir"}, "method": {"name": "r²SCAN", "program": "dft", "known_error": "These runs use's own PAW data, which differ from the ground state's."}, "notes": ["Spin–orbit coupling is left out, which can move the gradients at and beside Ir. In our tests it moved some heavy elements' by next to nothing, and Bi's in Bi₂Se₃ by over half.", "The line was fitted to shifts from −2.26 to +0.26 mm/s, so one outside that range may be further off."], "values": {"sites": {"Ir1": {"isomer_shift_mm_per_s": -1.06, "quadrupole_splitting_mm_per_s": -3.49, "Vzz_1e21_V_per_m2": -22.6, "asymmetry": 0, "Vzz_axis": "along c"}, "Ir2": {"isomer_shift_mm_per_s": -1.06, "quadrupole_splitting_mm_per_s": -3.54, "Vzz_1e21_V_per_m2": -22.9, "asymmetry": 0, "Vzz_axis": "along c"}, "Ir3": {"isomer_shift_mm_per_s": 0.37, "quadrupole_splitting_mm_per_s": -0.92, "Vzz_1e21_V_per_m2": -5.85, "asymmetry": 0.31, "Vzz_axis": "along c (towards a neighbouring P)"}}, "mean_isomer_shift_mm_per_s": -0.35}, "structure": {"cell": {"a": 4.223, "c": 9.75}, "sites": [["La", "2g", 0, 0.5, 0.254], ["Ir", "1a", 0, 0, 0], ["Ir", "1b", 0.5, 0.5, 0], ["Ir", "2g", 0, 0.5, 0.6187], ["As", "1c", 0.5, 0.5, 0.5], ["P", "1d", 0, 0, 0.5], ["P", "2g", 0, 0.5, 0.8628]], "relaxed_in": "r²SCAN", "starting_structure": "a calculated one from the Alexandria database"}, "ground_state": {"method": "r²SCAN", "program": "dft", "energy_above_hull_meV_per_atom": 62, "magnetic_order": "none"}, "notes_on_the_results": {"notes": ["The parameters are for atoms at rest. Velocities are for the γ ray of 73 keV. The splitting has the sign of eQVzz, for the ground level's tabulated quadrupole moment Q of +751 mb (Stone, IAEA, INDC(NDS)-0833, 2021). A site's number counts its element's sites in the structure's order.", "By Löwdin's projections in the DFT code, Ir1's d orbitals hold 8.02 electrons, and dxy + dx²−y² − (dxz + dyz)/2 − dz² is −0.20, with z along the axis of Vzz; Ir2's d orbitals hold 8.02 electrons, and dxy + dx²−y² − (dxz + dyz)/2 − dz² is −0.20, with z along the axis of Vzz; Ir3's d orbitals hold 8.04 electrons, and dxy + dx²−y² − (dxz + dyz)/2 − dz² is −0.11, with z along the axis of Vzz. These counts move charge from anions to cations, so they compare only between sites with like neighbours, and to about 0.03 electron. A positive imbalance makes Vzz more positive, but uneven p orbitals, which aren't counted, often outweigh it.", "The isomer shift is against Ir metal, from the density at the nucleus by a straight line that is fitted to the measured shifts of 7 sites. So few sites make the known error itself unsure, and five of them are complex ions, which we calculated in salts of our own choice."]}, "run_times": {"this_property": ["r²SCAN single point with electric field gradients (10 atoms, 2,352 k-points): 3.7 min on 4 vCPUs (Intel Xeon).", "r²SCAN single point with electric field gradients on a coarser k-mesh as a check (10 atoms, 1,152 k-points): 1.7 min on 4 vCPUs (Intel Xeon).", "r²SCAN single point (10 atoms, 576 k-points): 45 s on 4 vCPUs (AMD EPYC).", "Together these used 24 vCPU-minutes."]}}